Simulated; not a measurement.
{"formula": "Ca3EuBr8", "space_group": "R-3m", "property": "relaxed structure and formation energy", "method": {"name": "r²SCAN+rVV10", "program": "dft", "known_error": "On layered crystals in our tests, it missed measured formation enthalpies by 0.08 eV per atom and volumes by 1.9% on average. Its competing phases and elements may have used any of our builds. Put on one zero, their energies agreed within 0.13 meV per atom in nine of ten, but about one magnetic run in fifty ended in another state."}, "notes": ["A learned potential took the relaxation's first steps, and DFT finished it. No distortion of lower symmetry was looked for, except any that an order of spins or orbitals brings, so the crystal may be unstable against one.", "The hull is built from a list of measured and predicted phases of these elements, in the same method. Most of those were relaxed by a learned potential and then loosely by DFT, which in a few left the potential's cell as it was.", "A label such as Ca1 counts that element's sites, in the structure's order.", "Our list of phases has no other structure of this formula, so none was compared.", "r²SCAN can make the volume of a compound of divalent Eu 5% too small.", "r²SCAN+rVV10 can choose the wrong magnetic order, or give one to a crystal that really has none."], "caution": "Some of these results are doubtful; see the notes after them.", "values": {"formation_energy_eV_per_atom": -2.286, "energy_above_hull_meV_per_atom": 21, "cohesive_energy_eV_per_atom": 4.03, "band_gap_eV": 0.98, "gap_is_direct": false, "least_direct_gap_eV": 1.03, "density_g_per_cm3": 3.83, "volume_Å3_per_atom": 32.92, "magnetic_order": "ferromagnetic", "kind_of_order_is_decided_in_this_method": false, "net_moment_μB_per_formula_unit": 7.0, "dimensions_of_bonding": 2, "is_polar": false, "nearest_neighbours_Å": {"Ca–Br": 2.91, "Eu–Br": 2.99}, "neighbours": {"Ca1 and Ca2": "6 Br at 2.91 Å [CaBr₆ octahedron, angles 85 to 95°]", "Eu": "6 Br at 2.99 Å [EuBr₆ octahedron]", "Br1": "3 Eu at 2.99 Å", "Br2, Br3 and Br4": "3 Ca at 2.91 Å"}, "lowest_mixture_of_other_formulas": [{"formula": "CaBr2", "space_group": "R-3m", "share_of_atoms": 0.75, "formation_energy_eV_per_atom": -2.298, "structure_is_from": "Alexandria"}, {"formula": "EuBr2", "space_group": "P4/n", "share_of_atoms": 0.25, "formation_energy_eV_per_atom": -2.329, "structure_is_from": "the Materials Project"}], "energy_above_that_mixture_meV_per_atom": 21}, "structure": {"cell": {"a": 4.275, "c": 74.897}, "sites": [["Ca", "3a", 0, 0, 0], ["Ca", "6c", 0, 0, 0.0826], ["Eu", "3b", 0, 0, 0.5], ["Br", "6c", 0, 0, 0.1891], ["Br", "6c", 0, 0, 0.2712], ["Br", "6c", 0, 0, 0.3538], ["Br", "6c", 0, 0, 0.4364]], "relaxed_in": "r²SCAN+rVV10", "before_relaxation": {"source": "a calculated one, made by putting other elements into a structure from the Materials Project or the Crystallography Open Database and relaxing it with the learned potential PET-OMat", "space_group": "R-3m", "cell": {"a": 4.35, "c": 82.897}, "sites": [["Ca", "3a", 0, 0, 0], ["Ca", "6c", 0, 0, 0.0832], ["Eu", "3b", 0, 0, 0.5], ["Br", "6c", 0, 0, 0.1867], ["Br", "6c", 0, 0, 0.2684], ["Br", "6c", 0, 0, 0.3518], ["Br", "6c", 0, 0, 0.4352]]}}, "notes_on_the_results": {"notes": ["Through its 6 Br, each Ca shares edges with 6 Ca. Through its 6 Br, Eu shares edges with 6 Eu.", "The strongest bonds, judged by their lengths, form layers, and the shortest contact between those is Br–Br at 3.95 Å.", "The formation energy is relative to fcc Ca, distorted bcc Eu (antiferromagnetic in r²SCAN+rVV10) and solid Br₂.", "The CaBr₂ in the mixture lies 7 meV per atom below a measured form, which is in space group Pnnm (COD 4031227).", "The magnetic order is undecided, since the lowest states are too close to rank with confidence.", "The band gap is indirect, from the zone-boundary point k = (0, 0, 1.5) to the zone-boundary point k = (0, 0.5, 1). Both edges of the gap belong to the majority spin. The least direct gap within one spin lies at the zone-boundary point k = (0, 0.5, 1). r²SCAN puts europium's filled 4f states too high, so the real gap may be much wider than r²SCAN's. Here k is in the reciprocal axes of the conventional cell."]}, "run_times": {"relaxation_and_ground_state": ["r²SCAN+rVV10 single point, 5 runs (12 atoms, spin-polarised): from 11 s (64 k-points, light settings) to 49 s (49 k-points) on 4 vCPUs, summing to 1.8 min.", "r²SCAN+rVV10 single point, 11 runs (spin-polarised, light settings): from 7 s (24 atoms, 25 k-points) to 90 s (48 atoms, 64 k-points) on 16 vCPUs, summing to 5.6 min.", "r²SCAN+rVV10 relaxation, 5 runs (spin-polarised): from 12 s (12 atoms, 121 k-points, 2 steps) to 25 s (12 atoms, 49 k-points, 7 steps) on 16 vCPUs (Intel Xeon), summing to 1.7 min.", "r²SCAN+rVV10 single point with band energies, 3 runs (12 atoms, 200 k-points, spin-polarised): from 16 s (bands at 24 k-points) to 48 s (bands at 58 k-points) on 16 vCPUs (Intel Xeon), summing to 82 s.", "Together these used 2.4 vCPU-hours."]}}